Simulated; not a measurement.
{"material": "amorphous Sb₁₇Te₈₃", "family": "chalcogenide glasses", "design": {"Ge": 0, "As": 0, "Sb": 17, "Si": 0, "Ga": 0, "chalcogens": {"Te": 100}}, "nominal_atomic_percent": {"Sb": 17, "Te": 83.0}, "method": "One small cell of this glass, which a learned potential quenched from the melt. r²SCAN-D3 in the DFT code relaxed the atoms without spin, in a cell whose volume the potential had set, and HSE06 was run on the result. A gap lies between a cell's highest filled and lowest empty levels at Γ. The gap without tail states leaves about four orbitals per hundred atoms out of each band. The formation energy is from the elements' crystals, with no correction. The quench is many orders of magnitude faster than any real melt's, and the glass has no hydrogen or pores, so a deposited film may be denser or lighter. This composition may crystallise or unmix when it is really melted. In tests r²SCAN-D3 lowered the potential's resting cells by 20 to 75 meV/atom, so the potential's structures are approximate. No glass with Sb and without Ge was compared with measurements. In such selenides this potential has given Sb four Se at 2.72 Å, where measured Ge–Ga–Sb–Se glasses have three at 2.58 Å, so this network may be its artefact.", "check_against_measurements": "None of these values has been checked against measurements.", "atoms_in_the_cell": {"Sb": 14, "Te": 67}, "shows_crystalline_order": false, "formation_energy_ev_per_atom": 0.047, "r2scan_gap_ev": 0.398, "r2scan_gap_without_tail_states_ev": 0.901, "hse06_gap_ev": 0.621, "hse06_gap_without_tail_states_ev": 1.184, "relaxation": {"converged": true, "steps": 29, "energy_change_ev": -4.524, "largest_force_left_ev_per_angstrom": 0.047}, "structure_from_the_learned_potential": {"cubic_cell_side_angstrom": 14.108, "positions_angstrom": {"Sb": [[10.839, 12.961, 13.098], [12.949, 12.962, 7.093], [2.515, 14.022, 9.086], [11.205, 3.364, 11.092], [2.238, 10.227, 0.561], [2.685, 7.725, 6.137], [10.088, 11.045, 4.871], [0.427, 3.655, 0.309], [12.017, 1.174, 2.838], [10.588, 4.858, 1.415], [9.757, 13.687, 9.189], [13.693, 4.497, 4.555], [3.978, 3.549, 7.073], [5.382, 0.071, 1.857]], "Te": [[9.273, 7.298, 6.47], [9.866, 8.82, 0.899], [5.779, 7.127, 11.823], [12.538, 7.409, 5.937], [7.31, 13.086, 7.685], [7.482, 2.557, 4.545], [2.219, 12.171, 4.315], [6.966, 4.688, 1.344], [4.771, 11.62, 5.288], [3.066, 5.2, 4.878], [8.314, 1.28, 13.291], [2.545, 13.53, 1.768], [6.352, 5.042, 7.645], [0.673, 2.226, 3.087], [8.292, 2.941, 7.306], [9.495, 11.6, 1.404], [0.695, 8.311, 4.088], [8.803, 9.491, 12.154], [13.219, 5.96, 1.733], [0.675, 6.643, 7.919], [6.565, 8.401, 3.552], [4.483, 3.338, 1.458], [8.799, 0.399, 2.107], [1.2, 2.167, 10.488], [4.471, 3.237, 11.361], [2.785, 5.577, 9.649], [6.587, 12.024, 10.256], [10.919, 10.994, 7.692], [12.276, 0.547, 10.858], [9.529, 6.791, 9.23], [12.513, 7.223, 12.378], [10.791, 8.195, 3.623], [0.155, 11.805, 11.047], [11.311, 10.619, 11.559], [4.631, 7.402, 8.655], [12.669, 12.22, 4.394], [5.898, 13.912, 13.157], [1.756, 1.179, 13.067], [7.213, 9.241, 6.246], [0.325, 9.408, 9.487], [13.897, 4.884, 11.663], [5.562, 10.484, 13.869], [10.015, 5.894, 12.577], [3.957, 11.252, 8.066], [2.93, 5.176, 0.098], [11.587, 2.433, 0.256], [4.913, 1.593, 5.152], [8.491, 2.036, 10.348], [5.949, 7.768, 0.48], [7.762, 9.598, 9.464], [1.947, 8.285, 12.598], [14.087, 3.142, 7.27], [3.816, 9.785, 11.087], [1.295, 10.683, 7.165], [2.997, 8.25, 2.437], [1.53, 0.973, 6.398], [10.989, 1.016, 7.091], [7.067, 5.585, 3.988], [6.942, 4.592, 11.884], [2.892, 12.556, 11.916], [13.262, 13.013, 0.519], [5.035, 1.281, 9.402], [8.498, 13.548, 4.911], [10.96, 3.543, 4.246], [13.545, 10.327, 1.152], [11.43, 4.766, 8.588], [5.974, 11.377, 2.468]]}}, "structure_relaxed_by_dft": {"cubic_cell_side_angstrom": 14.108, "positions_angstrom": {"Sb": [[10.412, 12.672, 12.713], [13.327, 13.137, 7.315], [2.649, 14.033, 9.606], [11.291, 3.378, 11.042], [1.366, 10.23, 0.404], [2.48, 7.855, 6.046], [11.069, 11.16, 4.51], [0.501, 3.746, 0.408], [12.178, 1.41, 3.143], [10.938, 5.085, 1.843], [9.865, 13.232, 8.705], [0.232, 4.517, 4.76], [3.966, 3.706, 7.158], [5.897, 0.207, 1.777]], "Te": [[9.589, 6.988, 6.473], [8.525, 8.272, 0.808], [5.591, 7.177, 11.534], [12.258, 7.554, 5.378], [7.135, 13.445, 7.612], [7.511, 2.408, 4.722], [3.286, 12.269, 4.854], [7.071, 4.636, 1.55], [6.304, 12.168, 4.804], [2.993, 5.394, 4.616], [8.537, 2.078, 13.416], [3.079, 12.868, 2.105], [6.512, 5.018, 7.662], [0.875, 2.099, 3.428], [8.339, 2.883, 7.324], [8.796, 11.159, 1.219], [0.59, 8.952, 4.182], [8.337, 8.934, 11.646], [13.617, 6.017, 1.822], [0.42, 6.845, 7.715], [5.942, 8.153, 4.539], [4.545, 3.521, 1.659], [8.964, 0.178, 1.732], [0.922, 2.052, 10.913], [3.862, 3.548, 11.505], [2.674, 5.811, 9.395], [6.595, 12.361, 10.154], [11.008, 10.884, 7.35], [12.315, 13.738, 10.81], [9.794, 6.856, 9.341], [12.551, 7.232, 12.316], [10.379, 7.618, 3.101], [0.286, 11.876, 11.148], [10.848, 10.246, 11.467], [4.771, 7.509, 8.653], [13.557, 12.61, 4.541], [5.92, 0.603, 13.07], [1.299, 0.721, 13.353], [8.177, 9.365, 5.758], [0.056, 9.626, 9.394], [14.003, 4.888, 11.819], [4.61, 10.132, 13.246], [10.072, 5.624, 12.304], [3.894, 11.533, 8.512], [3.264, 5.248, 14.016], [12.052, 2.328, 0.422], [4.872, 1.698, 5.233], [8.775, 1.795, 10.596], [5.719, 7.743, 0.441], [7.437, 9.858, 9.19], [1.372, 7.98, 12.74], [0.503, 3.242, 7.514], [2.77, 9.639, 10.957], [1.504, 10.775, 7.233], [2.492, 8.386, 2.257], [1.607, 0.741, 6.889], [11.298, 1.032, 7.194], [6.801, 5.481, 4.384], [6.541, 4.614, 11.519], [3.451, 13.18, 12.7], [12.373, 12.605, 0.743], [4.885, 1.739, 9.349], [9.192, 13.267, 4.593], [11.035, 3.723, 4.354], [12.738, 9.896, 1.134], [11.43, 4.684, 8.545], [5.99, 11.447, 1.838]]}}, "run_times": ["a learned potential's quench at 0.5 K/ps in LAMMPS, 4 melts to a run, 4 runs (400 atoms): 4,263 to 4,365 s each on 4 vCPUs (AMD EPYC).", "a learned potential's quench of 6 small cells in LAMMPS (81 atoms): 247 s on 4 vCPUs (AMD EPYC).", "r²SCAN-D3 relaxation, 6 runs (81 to 82 atoms): 382 to 2,061 s each on 16 vCPUs (Intel Xeon).", "r²SCAN-D3 single point, 6 runs (81 to 82 atoms): 47 to 91 s each on 16 vCPUs (Intel Xeon).", "HSE06 single point, 6 runs (81 to 82 atoms): 503 to 1,131 s each on 16 vCPUs (Intel Xeon)."]}